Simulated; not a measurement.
{"series": "Permittivity and gap: perovskite AZrO₃ with 1 Si for Zr in 8 formula units, stress-free", "what_changes": "A", "about": "These values are gathered from the members' own records, and the series may have further members that aren't given here. A pair of members is compared in the methods that have both. The methods disagree on it if two put it in opposite orders, each by more than any stated margin, and it's otherwise too close to tell if one is within that margin. Signs are counted likewise. A percentage is null where the mean size is within the margin. Agreement between methods doesn't show that they're right.", "quantities": [{"quantity": "1000 over the mean static permittivity", "methods_and_checks": ["DFT in VASP at 0 K, in small ordered cells, from structures that the learned potential PET-MAD proposed. Each functional has its own relaxations. A ferroelectric cell's permittivity is that of one frozen domain. So a dopant or strain that makes it more polar can lower it here, and yet raise it at room temperature, by bringing the Curie point nearer. No such permittivity has a check against measurements. Of the checks against measurements that bear on such cells, r²SCAN+rVV10 passed 2 and missed 1, as the members' records say. It missed the check of changes with doping and alloying. A doped cell is one arrangement in one shape of cell, either of which can decide the sign of a change."], "members": [{"member": "Ba", "note": "By formal charges, its ions' shifts give a polarisation in µC/cm² of 6.1 in r²SCAN+rVV10, 4.7 in PBEsol and 0.5 in the LDA. Its own record lists a doubt.", "r²SCAN+rVV10": 21.0, "PBEsol": 14.6, "LDA": 4.7}, {"member": "Sr", "r²SCAN+rVV10": 22.3, "PBEsol": 19.5, "LDA": 22.3}], "agreement": {"margin": 0.4, "all methods": {"on_each_member's_sign": {"agree": 2, "disagree": 0}, "on_each_pair's_order": {"agree": 1, "disagree": 0}}, "PBEsol against r²SCAN+rVV10": {"on_each_member's_sign": {"agree": 2, "disagree": 0}, "on_each_pair's_order": {"agree": 1, "disagree": 0}, "mean_difference": -4.6, "mean_absolute_difference_as_percent_of_the_mean_size": 21.2, "mean_absolute_difference_in_changes_between_members_as_percent_of_their_mean_size": 276.9}, "LDA against r²SCAN+rVV10": {"on_each_member's_sign": {"agree": 2, "disagree": 0}, "on_each_pair's_order": {"agree": 1, "disagree": 0}, "mean_difference": -8.15, "mean_absolute_difference_as_percent_of_the_mean_size": 37.6, "mean_absolute_difference_in_changes_between_members_as_percent_of_their_mean_size": 1253.8}}}, {"quantity": "the permittivity between fields of ±1 MV/cm along the most polarisable axis", "methods_and_checks": ["DFT in VASP at 0 K, in small ordered cells, from structures that the learned potential PET-MAD proposed. Each functional has its own relaxations. For such cells it has no check against measurements. A doped cell is one arrangement in one shape of cell, either of which can decide the sign of a change."], "members": [{"member": "Ba", "note": "The field switches it in r²SCAN+rVV10 and PBEsol. Its own record lists a doubt.", "r²SCAN+rVV10": 95.4, "PBEsol": 93.2, "LDA": 78.1}, {"member": "Sr", "r²SCAN+rVV10": 44.3, "PBEsol": 49.5, "LDA": 46.2}], "agreement": {"margin": 2.3, "all methods": {"on_each_member's_sign": {"agree": 2, "disagree": 0}, "on_each_pair's_order": {"agree": 1, "disagree": 0}}, "PBEsol against r²SCAN+rVV10": {"on_each_member's_sign": {"agree": 2, "disagree": 0}, "on_each_pair's_order": {"agree": 1, "disagree": 0}, "mean_difference": 1.5, "mean_absolute_difference_as_percent_of_the_mean_size": 5.3, "mean_absolute_difference_in_changes_between_members_as_percent_of_their_mean_size": 14.5}, "LDA against r²SCAN+rVV10": {"on_each_member's_sign": {"agree": 2, "disagree": 0}, "on_each_pair's_order": {"agree": 1, "disagree": 0}, "mean_difference": -7.7, "mean_absolute_difference_as_percent_of_the_mean_size": 13.7, "mean_absolute_difference_in_changes_between_members_as_percent_of_their_mean_size": 37.6}}}, {"quantity": "the gap, in eV", "methods_and_checks": ["DFT in VASP at 0 K, in small ordered cells, from structures that the learned potential PET-MAD proposed. Each functional has its own relaxations, but for the hybrids and any G₀W₀, which are on the r²SCAN+rVV10 structures. Of the checks against measurements that bear on such cells, HSE06 passed 1 and missed none, as the members' records say. A doped cell is one arrangement in one shape of cell, either of which can decide the sign of a change."], "members": [{"member": "Ba", "note": "Its own record lists a doubt.", "r²SCAN+rVV10": 3.63, "PBEsol": 3.14, "LDA": 3.18, "HSE06": 4.66, "dielectric-dependent hybrid": 5.0}, {"member": "Sr", "r²SCAN+rVV10": 4.07, "PBEsol": 3.55, "LDA": 3.59, "HSE06": 5.13, "dielectric-dependent hybrid": 5.57}], "agreement": {"margin": 0.02, "all methods": {"on_each_member's_sign": {"agree": 2, "disagree": 0}, "on_each_pair's_order": {"agree": 1, "disagree": 0}}, "PBEsol against r²SCAN+rVV10": {"on_each_member's_sign": {"agree": 2, "disagree": 0}, "on_each_pair's_order": {"agree": 1, "disagree": 0}, "mean_difference": -0.505, "mean_absolute_difference_as_percent_of_the_mean_size": 13.1, "mean_absolute_difference_in_changes_between_members_as_percent_of_their_mean_size": 6.8}, "LDA against r²SCAN+rVV10": {"on_each_member's_sign": {"agree": 2, "disagree": 0}, "on_each_pair's_order": {"agree": 1, "disagree": 0}, "mean_difference": -0.465, "mean_absolute_difference_as_percent_of_the_mean_size": 12.1, "mean_absolute_difference_in_changes_between_members_as_percent_of_their_mean_size": 6.8}, "HSE06 against r²SCAN+rVV10": {"on_each_member's_sign": {"agree": 2, "disagree": 0}, "on_each_pair's_order": {"agree": 1, "disagree": 0}, "mean_difference": 1.04, "mean_absolute_difference_as_percent_of_the_mean_size": 27.1, "mean_absolute_difference_in_changes_between_members_as_percent_of_their_mean_size": 6.8}, "dielectric-dependent hybrid against r²SCAN+rVV10": {"on_each_member's_sign": {"agree": 2, "disagree": 0}, "on_each_pair's_order": {"agree": 1, "disagree": 0}, "mean_difference": 1.44, "mean_absolute_difference_as_percent_of_the_mean_size": 37.3, "mean_absolute_difference_in_changes_between_members_as_percent_of_their_mean_size": 29.5}}}]}